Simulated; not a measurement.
{"formula": "KNa2LiH4", "space_group": "Cmcm", "property": "electric field gradients and quadrupole couplings", "method": {"name": "r²SCAN", "program": "dft", "known_error": "In our tests on 74 crystals, 83 quadrupole couplings of various elements lay typically 10% from the measured ones, and within 25% four times in five, though small ones can be far off."}, "notes": ["The gradients are for atoms at rest. Vzz is the tensor's principal value of largest size. A coupling is the size of eQVzz/h, for the isotope's tabulated quadrupole moment Q (Stone, IAEA, INDC(NDS)-0833, 2021). A site's number counts its element's sites in the structure's order.", "Our tests had no ²H.", "The remaining notes are on the crystal's structure and ground state.", "The gap in r²SCAN is typically 20 to 30% too narrow, by our tests."], "caution": "Some of these results are doubtful; see the notes after them.", "values": {"sites": {"K": {"Vzz_1e21_V_per_m2": 1.22, "asymmetry": 0.54, "isotope": "39K", "quadrupole_coupling_size_MHz": 1.78, "highest_NQR_line_MHz": 0.933}, "Na": {"Vzz_1e21_V_per_m2": 0.048, "asymmetry": 0.42, "Vzz_axis": "at 44° to the line to its nearest atom, an H", "isotope": "23Na", "quadrupole_coupling_size_MHz": 0.122, "highest_NQR_line_MHz": 0.063}, "Li": {"Vzz_1e21_V_per_m2": 0.074, "asymmetry": 0.95, "isotope": "7Li", "quadrupole_coupling_size_MHz": 0.072, "highest_NQR_line_MHz": 0.041}, "H1": {"Vzz_1e21_V_per_m2": -0.127, "asymmetry": 0.17, "isotope": "2H", "quadrupole_coupling_size_MHz": 0.0088, "highest_NQR_line_MHz": 0.007}, "H2": {"Vzz_1e21_V_per_m2": 0.158, "asymmetry": 0.16, "isotope": "2H", "quadrupole_coupling_size_MHz": 0.011, "highest_NQR_line_MHz": 0.009}, "H3": {"Vzz_1e21_V_per_m2": 0.22, "asymmetry": 0.16, "isotope": "2H", "quadrupole_coupling_size_MHz": 0.015, "highest_NQR_line_MHz": 0.012}}}, "structure": {"cell": {"a": 3.449, "b": 11.771, "c": 11.597}, "sites": [["K", "4c", 0, 0.102, 0.25], ["Na", "8f", 0, 0.3662, 0.0431], ["Li", "4c", 0, 0.8314, 0.25], ["H", "4a", 0, 0, 0], ["H", "4c", 0, 0.4105, 0.25], ["H", "8f", 0, 0.2589, 0.6218]], "relaxed_in": "r²SCAN", "starting_structure": "a calculated one from the Alexandria database"}, "ground_state": {"method": "r²SCAN", "program": "dft", "energy_above_hull_meV_per_atom": 18, "magnetic_order": "none"}, "notes_on_the_results": {"notes": ["Where the asymmetry is near 1, Vzz's sign and axis say little."]}, "run_times": {"this_property": ["r²SCAN single point with electric field gradients (16 atoms, 192 k-points): 9 s on 4 vCPUs (Intel Xeon)."]}}